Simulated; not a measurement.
{"step": "SiH3CH3* → SiH2CH3* + H*", "covered_by": "C*, 15 in the cell, or 11.1 a nm²", "face": "Mo₃Si(110)", "about": "Part of a network of reactions for the thermal atomic layer deposition of Mo3Si on itself. The slab was cut from the crystal at rev-vdW-DF2's lattice (a = 4.891 Å), and is 6.7 Å thick, with its lowest 44% of atoms held and Si outermost. In rev-vdW-DF2 it had the lowest surface energy of 15 endings of 5 low-index faces that aren't polar, each in its smallest cell, at chemical potentials midway between those of the film's equilibria with its two neighbouring solids. In rev-vdW-DF2's tests of this slab with Cl, CO and an adatom, a finer k-mesh than the energies' moved an energy of adsorption by up to 0.008 eV (0.5%), a wider cell (where the site was the same) by 0.005 eV (0.3%), and more held layers by 0.05 eV (3.1%), where the percentages are of those energies' mean size.", "method": "Plane-wave PAW DFT in our DFT code. rev-vdW-DF2 made the structures and vibrations, from starts that learned potentials proposed, and r²SCAN+rVV10, optB88-vdW and RPBE are single points on those structures. optB88-vdW is close kin to rev-vdW-DF2, so their agreement shows little. RPBE has no dispersion, so it binds large fragments too weakly, to the slab and to each other. A star marks what is adsorbed. Energies are electronic, with no zero-point energy unless they say so. PET-MAD ran with D3 dispersion. The slab is Mo48Si24, with its lowest 32 atoms held, in a cell of 1.35 nm² by 25 Å, with a dipole correction. Its k-mesh is 2×2 shifted for structures and 3×3 shifted for energies, which are extrapolated from a Gaussian smearing of 0.2 eV. Each energy had a search for lower electronic states. rev-vdW-DF2's also tested for a magnet, and the other methods have spin only where it found one. In a bond or a structure the slab's atoms are marked (s) and the layer's (l), and z is from the slab's highest atom under the layer alone. Atoms count as bonded within 1.22 times the sum of their covalent radii plus 0.1 Å, and hollows of different stacking aren't told apart. Wavenumbers are with the slab held still, so by the reduced mass the stretch of a bond to one of its atoms is too low, by up to about half where that atom is much the lighter. The layer is held still too, so the stretch of a heavy atom's bond to one of its light atoms can be several times too low. The layer's copies are spectators, and whatever the equation names is added to them. Every structure has that same count, which stay whole on the slab but are arranged anew, and its energy is taken against the layer alone, as its own search arranged it, which needn't be the lowest way. What is added can squeeze the spectators into the rest of a small cell, which can cost more than on a wide face at this coverage. Only a metal atom that is added, bare or in a complex, may bond to spectators, and not if one of its ligands is their like. Any other bond to one counts as another species, and so as another step. Whether such a layer would form, or last at a process's temperature, isn't tested here. Each reactant and product is at its lowest found, in a cell of its own with the whole layer. But SiH3CH3* was sought by landing the free molecule, so a lower form may lie behind a barrier. A path may pass through such a form, and the values still count from the given one.", "the_layer_alone_in_rev-vdW-DF2": {"copies_by_their_bonds": {"C to 2 Mo and 2 Si": 6, "C to 5 Mo and 1 Si": 3, "C to 4 Mo and 1 Si": 3, "C to 3 Mo and 1 Si": 2, "C to 2 Mo and 1 Si": 1}, "copies_under_a_slab_atom": 7, "it_rebuilds_the_face": "It moves atoms of the slab by up to about 1.6 Å."}, "search": "The learned potential PET-MAD began 18 scans and 40 guesses with the bonds half made, tried tops in 96 further arrangements of the spectators, and refined the lowest. DFT tried 2 of its lowest paths, and a lower one may exist. Moves between sites, of the spectators too, are taken to be faster than the step.", "known_errors": ["Against 15 barriers of small molecules on Ru, Rh, Ir and NiAl, derived from measurements (three are those of functionals that match molecular beams, one of them RPBE), the mean absolute error was 0.41 eV (46% of the mean size) in rev-vdW-DF2, 0.50 (55%) in r²SCAN+rVV10, 0.35 (39%) in optB88-vdW and 0.16 (18%) in RPBE. On average rev-vdW-DF2 put the 7 from the gas 0.56 eV (77%) too low, the 5 splittings on the surface 0.29 eV (31%) too low and the 3 recombinations 0.28 eV (22%) too high. In rev-vdW-DF2, 29 differences between them of over 0.2 eV (0.87 on average) were 58% off, and 86% had the right sign. So rev-vdW-DF2 missed our pass mark (0.2 eV and 25%, with differences under 50% off and 85% right in sign). RPBE met it. Trends between faces are barely tested. No measured case had a halogen, a precursor or a large ligand, or was on Mo or a silicide.", "That check is of clean faces. Among spectators only two values were checked, water's binding among O on Ru and CO's barrier to burning among O on Rh (with 0.44 of a layer, against the measured 0.5), and the mean absolute error was 0.18 eV (20% of the mean size) in rev-vdW-DF2, 0.33 (37%) in r²SCAN+rVV10, 0.18 (21%) in optB88-vdW and 0.27 (30%) in RPBE. These are too few for a pass.", "A lower arrangement may exist. A fragment that is no step's reactant has seldom had such a start.", "Of 161 random states and tops on covered faces, a search twice as long from another seed found one lower by over 0.1 eV for 29 (18%), by 1.12 eV at most, and only a higher one for 25. It found one for 1 of the 2 that had none.", "In 14 random cases with no spin in the narrower cells, VASP's r²SCAN+rVV10 gave the saddles' heights over their two ends within 0.008 eV of this program's on average (1.0% of their mean size), and 0.04 eV at worst."], "outcome": "The top is a saddle that was converged on DFT's forces, with a negative curvature along its mode. DFT relaxations from its two sides gave the structures before and after it. Those could stop at 0.05 eV/Å, so either may be a shelf and no true minimum.", "top_above_the_reactants_eV": {"covered": {"rev-vdW-DF2": 0.49, "r²SCAN+rVV10": 0.43, "optB88-vdW": 0.56, "RPBE": 0.64, "range": "0.21 eV, 40% of their mean size (0.13 eV without RPBE)"}, "clean": {"rev-vdW-DF2": 0.31, "r²SCAN+rVV10": 0.26, "optB88-vdW": 0.38, "RPBE": 0.31}}, "top_above_the_free_molecule_eV": {"covered": {"rev-vdW-DF2": 0.09, "r²SCAN+rVV10": -0.02, "optB88-vdW": 0.09, "RPBE": 0.79, "range": "0.81 eV, 327% of their mean size (0.11 eV without RPBE)", "signs": "too near zero to tell"}, "clean": {"rev-vdW-DF2": -1.12, "r²SCAN+rVV10": -1.28, "optB88-vdW": -0.92, "RPBE": -0.44}}, "top_above_the_products_eV": {"covered": {"rev-vdW-DF2": 1.16, "r²SCAN+rVV10": 1.26, "optB88-vdW": 1.29, "RPBE": 1.35, "range": "0.19 eV, 15% of their mean size (0.13 eV without RPBE)"}, "clean": {"rev-vdW-DF2": 0.29, "r²SCAN+rVV10": 0.31, "optB88-vdW": 0.24, "RPBE": 0.22}}, "reaction_energy_eV": {"covered": {"rev-vdW-DF2": -0.67, "r²SCAN+rVV10": -0.83, "optB88-vdW": -0.73, "RPBE": -0.71, "range": "0.16 eV, 22% of their mean size (0.16 eV without RPBE)", "signs": "agree"}, "clean": {"rev-vdW-DF2": 0.02, "r²SCAN+rVV10": -0.05, "optB88-vdW": 0.14, "RPBE": 0.09}}, "rise_of_the_top_from_the_clean_face_eV": {"rev-vdW-DF2": 1.21, "r²SCAN+rVV10": 1.26, "optB88-vdW": 1.01, "RPBE": 1.22, "range": "0.25 eV, 21% of their mean size (0.25 eV without RPBE)", "signs": "agree"}, "rates": {"about": "By transition-state theory, at kT/h over the highest in free energy of the top and the two sides, with no tunnelling, diffusion or count of equivalent paths. Where two fragments meet, a constant is per site, and is to be multiplied by both coverages. The adsorbate's atoms vibrate harmonically on a rigid slab, with imaginary modes and those under 50 cm⁻¹ raised to that, which understates the entropy of what is loosely bound. They leave out the layer's own vibrations and the entropy of its arrangements.", "°C": [200, 300, 400], "forward": {"rev-vdW-DF2_zero_point_change_to_the_top_eV": -0.04, "rev-vdW-DF2_prefactor_over_the_top_at_300_°C_per_s": "5.6e+11", "log10_rate_constant_per_s": {"rev-vdW-DF2": [7.0, 7.8, 8.4], "r²SCAN+rVV10": [7.6, 8.3, 8.8], "optB88-vdW": [6.2, 7.1, 7.8], "RPBE": [5.4, 6.5, 7.3], "range": [2.2, 1.8, 1.5], "range_without_RPBE": [1.4, 1.2, 1.0]}}, "backward": {"rev-vdW-DF2_zero_point_change_to_the_top_eV": -0.05, "rev-vdW-DF2_prefactor_over_the_top_at_300_°C_per_s": "2.5e+12", "log10_rate_constant_per_s": {"rev-vdW-DF2": [0.6, 2.6, 4.1], "r²SCAN+rVV10": [-0.5, 1.8, 3.3], "optB88-vdW": [-0.8, 1.5, 3.1], "RPBE": [-1.4, 1.0, 2.7], "range": [2.0, 1.6, 1.4], "range_without_RPBE": [1.4, 1.1, 1.0]}}, "from_the_gas": {"about": "Of an ideal gas that is trapped at every collision, and then either leaves or takes this step, on 15 sites a nm². It assumes a free way to where the path begins, which may be a ready hole in the layer, so the real chance may be orders of magnitude lower.", "collisions_per_site_and_s_at_10_Pa": [12000.0, 11000.0, 10000.0], "log10_chance_per_collision_if_the_way_in_is_free": {"rev-vdW-DF2": [-4.4, -4.2, -4.0], "r²SCAN+rVV10": [-3.3, -3.2, -3.2], "optB88-vdW": [-4.5, -4.3, -4.0], "RPBE": [-11.9, -10.3, -9.2], "range": [8.6, 7.1, 6.0], "range_without_RPBE": [1.2, 1.1, 0.8]}}}, "in_rev-vdW-DF2": {"apart": {"SiH3CH3*": "no bond to the slab", "SiH2CH3*": "Si to 1 Si", "H*": "H to 1 Si"}, "along_the_path": {"before": {"eV_against_the_top_on_the_structures_mesh": -0.45, "parting_Si5–H7_Å": 1.51, "bonded": "no bond to the slab"}, "top": {"eV_against_the_top_on_the_structures_mesh": 0.0, "parting_Si5–H7_Å": 1.74, "bonded": "Si to 1 Si; H to 1 Si; H to 1 Mo"}, "after": {"eV_against_the_top_on_the_structures_mesh": -1.4, "parting_Si5–H7_Å": 4.33, "bonded": "Si to 1 Si; H to 1 Si"}}, "at_the_top": {"bonds_to_the_slab_Å": {"Si5–Si(s)": [2.85], "H7–Si(s)": [1.74], "H8–Mo(s)": [2.04]}, "own_bonds_Å": {"C1–H2": 1.1, "C1–H3": 1.1, "C1–H4": 1.1, "C1–Si5": 1.87, "Si5–H6": 1.48, "Si5–H7": 1.74, "Si5–H8": 1.52}, "bader_charge_e": -0.12, "bader_charges_e": {"C1": -0.74, "H2": 0.03, "H3": 0.04, "H4": 0.05, "Si5": 2.37, "H6": -0.61, "H7": -0.63, "H8": -0.63}, "work_function_eV": {"the_layer_alone": 4.81, "with_it": 4.33}, "wavenumbers_cm-1": "200i 58 74 101 134 178 404 569 649 693 721 815 834 898 1075 1137 1234 1396 1403 1878 2207 2945 3022 3037", "to_the_nearest_spectators_Å": ["H8–C(l) 2.71", "H7–C(l) 3.14", "H4–C(l) 3.21"], "structure_Å": "C1 0.00 0.00 2.46; H2 0.72 -0.37 3.21; H3 -0.89 0.38 2.98; H4 0.47 0.83 1.91; Si5 -0.46 -1.37 1.28; H6 -1.11 -2.61 1.79; H7 1.09 -2.11 1.02; H8 -0.39 -1.01 -0.19; Si(s) -2.95 -0.74 0.05; Si(s) 2.00 -2.21 -0.46; Mo(s) -1.24 -1.98 -1.77; C(l) -2.34 0.03 -1.77; C(l) 3.51 -3.23 -0.64; C(l) 1.39 2.87 -0.39"}}, "notes": ["SiH3CH3* is bound differently on the clean face (Si to 2 Mo and 2 Si; H to 1 Mo (×2)), so the two faces' values are of unlike states.", "The two faces' tops are bound in unlike ways, so their difference includes a change of path.", "In RPBE the reactant lies above the free molecule at this structure, so barriers and rates from that state mean little there."], "doubts": ["The barrier to getting through the layer from the gas has no estimate here, and may be what limits this step.", "Some of these results are doubtful; see the notes after them."], "notes_on_the_results": {"doubts": ["SiH3CH3*, with the layer, moves an atom of the slab by about 1.48 Å, so it doesn't simply lie on the face as that was cut.", "In rev-vdW-DF2 1 of 5 starts of SiH3CH3* didn't stay as they were. The lowest of those became SiHCH3* + 2 H*, 0.12 eV above the given state, which may be short-lived.", "On PET-MAD 19 of 112 starts of SiH3CH3* broke up, so it may split where it reaches the slab, as most of those starts put it in a ready hole in the layer. Its state is only the lowest that stayed whole.", "SiH2CH3*, with the layer, moves an atom of the slab by about 1.46 Å, so it doesn't simply lie on the face as that was cut.", "H*, with the layer, moves an atom of the slab by about 1.48 Å, so it doesn't simply lie on the face as that was cut.", "The top, with the layer, moves an atom of the slab by about 1.55 Å, so it doesn't simply lie on the face as that was cut.", "The top is taken against the reactant's rearranged layer too."]}, "run_times": ["a search for a fragment's layers with the learned potential PET-MAD (92 atoms): 2,992 s on 16 vCPUs (AMD EPYC).", "anneals by molecular dynamics, and relaxations with a learned potential, and not DFT (87 atoms): 135 s on one shared H100.", "relaxations with a learned potential, and not DFT (87 atoms): 2 s on one shared H100.", "rev-vdW-DF2 relaxation of a slab in our DFT code, 5 runs (87 atoms): 95 to 190 s each on 16 vCPUs (AMD EPYC).", "rev-vdW-DF2 single point on a slab in our DFT code, with a search for lower electronic states, 6 runs (87 to 95 atoms): 35 to 805 s each on 16 vCPUs (AMD EPYC, Intel Xeon).", "a search for a fragment's poses with the learned potential PET-MAD (80 atoms): 609 s on 16 vCPUs (AMD EPYC).", "a search for a step's saddles with the learned potential PET-MAD, 2 runs (80 to 95 atoms): 1,213 to 1,305 s each on 16 vCPUs (AMD EPYC).", "a search for a fragment's poses among spectators with the learned potential PET-MAD (95 atoms): 2,404 s on 16 vCPUs (Intel Xeon).", "rev-vdW-DF2 search for a saddle and its ends in our DFT code, with the learned potential PET-MAD choosing the steps (95 atoms): 1,845 s on 16 vCPUs (Intel Xeon).", "r²SCAN+rVV10 single point on a slab in our DFT code, with a search for lower electronic states, 3 runs (87 to 95 atoms): 234 to 448 s each on 16 vCPUs (AMD EPYC, Intel Xeon).", "optB88-vdW single point on a slab in our DFT code, with a search for lower electronic states, 3 runs (87 to 95 atoms): 61 to 105 s each on 16 vCPUs (AMD EPYC).", "RPBE single point on a slab in our DFT code, with a search for lower electronic states, 3 runs (87 to 95 atoms): 45 to 58 s each on 16 vCPUs (AMD EPYC).", "rev-vdW-DF2 force constants of an adsorbate by finite differences in our DFT code, 2 runs (95 atoms): 480 to 1,221 s each on 16 vCPUs (AMD EPYC, Intel Xeon)."]}